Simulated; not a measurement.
{"formula": "Ca2PtGa2", "space_group": "C2/m", "property": "plasma frequency and Fermi velocity", "method": {"name": "r²SCAN", "program": "The DFT code and BoltzTraP2 26.3.1", "known_error": "In our tests on 28 metals, its plasma frequencies missed the measured ones by 13% in the median and were mostly too high, most of all in the magnets Fe and FeSn, at 1.7 and 2.6 times the measured."}, "notes": ["BoltzTraP2 interpolated the bands from 6282 irreducible k-points. The sums over the Fermi surface are at 300 K, without spin–orbit coupling. The plasma frequency is Drude's, unscreened. All electrons are taken to have one mean free path λ, which isn't calculated. Correlations that make electrons heavier are left out."], "values": {"plasma_frequency_eV": 3.2, "rms_fermi_velocity_1e5_m_per_s": 4.15, "resistivity_times_mean_free_path_1e-16_ohm_m2": 22.3, "lowest_plasma_frequency_eV": 1.95, "highest_plasma_frequency_eV": 3.92, "resistivity_times_mean_free_path_along_best_axis_1e-16_ohm_m2": 15.3, "resistivity_times_mean_free_path_along_worst_axis_1e-16_ohm_m2": 49.8}, "structure": {"cell": {"a": 10.686, "b": 4.428, "c": 10.698, "beta": 116.6}, "sites": [["Ca", "4i", 0.0002, 0, 0.1682], ["Ca", "4i", 0.193, 0, 0.6146], ["Pt", "4i", 0.2822, 0, 0.1598], ["Ga", "4i", 0.3335, 0, 0.9417], ["Ga", "4i", 0.4906, 0, 0.6151]], "relaxed_in": "r²SCAN", "starting_structure": "a calculated one from the Alexandria database"}, "ground_state": {"method": "r²SCAN", "program": "dft", "energy_above_hull_meV_per_atom": 39, "magnetic_order": "none"}, "notes_on_the_results": {"notes": ["The plasma frequency is 3.92 eV along b, 3.40 at 6° from the normal to the ab plane and 1.95 at 6° from a, with a root mean square of 3.20. On their own k-mesh, these sums have 0.52 states per eV and atom at the Fermi level.", "The resistivity times λ is 15.3 × 10⁻¹⁶ Ω m² along b, 20.3 at 8° from the normal to the ab plane and 49.8 at 8° from a, with a harmonic mean of 22.3."]}, "run_times": {"this_property": ["r²SCAN single point with band energies, 13 runs (10 atoms, 240 k-points): from 15 s (bands at 128 k-points) to 49 s (bands at 1,570 k-points) on 16 vCPUs, summing to 6.9 min.", "BoltzTraP2, band interpolation and Boltzmann transport, 4 runs (10 atoms): from 4 s (7 bands, 128 irreducible k-points) to 16 s (8 bands, 1,876 irreducible k-points) on 4 vCPUs (AMD EPYC), summing to 30 s.", "BoltzTraP2, band interpolation and Boltzmann transport (10 atoms, 8 bands, 6,282 irreducible k-points): 2.4 min on 32 vCPUs (AMD EPYC).", "Together these used 3.1 vCPU-hours."]}}